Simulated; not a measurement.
{"formula": "VSi2", "space_group": "I4/mmm", "property": "Bader charges", "method": {"name": "r²SCAN, with Bader's analysis of the density", "program": "our DFT code", "known_error": "In our tests on over 100 crystals, our DFT code's and VASP's mean charges of an element differed by 0.01 e in the median, and by about 0.3 e at most, in perchlorates, where our DFT code's match a calculation with all the electrons."}, "notes": ["A Bader charge is not an oxidation state: in a salt it's usually smaller, and in an alloy it also counts how the atoms share the space.", "Our own script averages the atoms' charges, and gives any maximum of the density on a bond between two like atoms of a non-metal or metalloid to those atoms.", "Electrons between the atoms, as in an electride, count as an atom's unless the density has a maximum there."], "caution": "The crystal's structure or ground state is in some doubt; see the notes after the results.", "structure": {"cell": {"a": 3.118, "c": 7.745}, "sites": [["V", "2a", 0, 0, 0], ["Si", "4e", 0, 0, 0.3354]], "relaxed_in": "r²SCAN", "starting_structure": "a calculated one from the Alexandria database"}, "values": {"mean_charges_e": {"V": 0.88, "Si": -0.44}, "mean_basin_volumes_Å3": {"V": 9.6, "Si": 14.0}}, "ground_state": {"method": "r²SCAN", "program": "our DFT code", "energy_above_hull_meV_per_atom": 74, "magnetic_order": "none"}, "notes_on_the_results": {"notes": ["The remaining notes are on the crystal's structure and ground state.", "The crystal lies 74 meV per atom above another structure of this formula, a measured one (COD 1532198) in space group P6_222."]}, "run_times": {"this_property": ["Our DFT code, r²SCAN single point with Bader charges (3 atoms, 5,400 k-points): 10 s on 4 vCPUs (AMD EPYC)."]}}